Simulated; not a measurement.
{"formula": "Y3InO", "space_group": "P1", "property": "magnetic moments under pressure", "method": {"name": "r²SCAN+rVV10, from cells of slightly less and more volume with the shape and atoms relaxed, at 0 K", "program": "dft", "known_error": "In our tests of r²SCAN on three strongly magnetic metals, the net moment's fall with pressure was within 12% of the measured one in two of them, but three times too small in YFe₂, and in 29 crystals whose d ln m/d ln V was 1 or more, another meta-GGA found no magnetic order in half, and typically differed by a factor of two in the rest."}, "caution": "The crystal's structure or ground state is in some doubt; see the notes after the results.", "structure": {"cell": {"a": 6.412, "b": 6.562, "c": 6.817, "alpha": 91.34, "beta": 117.39, "gamma": 97.92}, "sites": [["Y", "1a", 0, 0, 0], ["Y", "1a", 0.059, 0.3958, 0.7048], ["Y", "1a", 0.2019, 0.5567, 0.261], ["Y", "1a", 0.4442, 0.0857, 0.5619], ["Y", "1a", 0.6026, 0.3065, 0.1331], ["Y", "1a", 0.8632, 0.8517, 0.4353], ["In", "1a", 0.4261, 0.8271, 0.9475], ["In", "1a", 0.6391, 0.5678, 0.7439], ["O", "1a", 0.135, 0.8705, 0.3186], ["O", "1a", 0.2328, 0.3015, 0.0593]], "relaxed_in": "r²SCAN+rVV10", "starting_structure": "a calculated one from the Alexandria database"}, "values": {"log_moment_slope_with_log_volume": 1.41, "hydrostatic_bulk_modulus_GPa": 55.5}, "ground_state": {"method": "r²SCAN+rVV10", "program": "dft", "energy_above_hull_meV_per_atom": 83, "magnetic_order": "ferromagnetic", "kind_of_order_is_decided_in_this_method": false}, "notes_on_the_results": {"notes": ["With 2% less and more volume (steps of 0.02 in ln V), and the shape and atoms relaxed, in the same magnetic order, the pressure changes by +1.13 and −1.09 GPa, which is a bulk modulus of 55.5 GPa. Each 1% of volume changes a by 0.31%, b by 0.26% and c by 0.38%, and the angles too.", "The integral of the spin density's size, which is 0.23 μB per atom, changes by −2.73% when squeezed and by +2.92% when stretched, so d ln m/d ln V is 1.41. The net moment changes by −0.020 and +0.019 μB per formula unit.", "The remaining notes are on the crystal's structure and ground state.", "The crystal lies 83 meV per atom above another structure of this formula, one built by analogy with a form of Pr₃InO, in space group Pm-3m.", "DFT often gives a metal weak moments that the real one lacks, so this one's may not be real."]}, "run_times": {"this_property": ["r²SCAN+rVV10 relaxation in a fixed cell, 11 runs (10 atoms, 384 k-points, spin-polarised): from 2.5 min (4 steps) to 5.2 min (5 steps) on 16 vCPUs (AMD EPYC), summing to 38 min."]}}